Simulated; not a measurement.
{"property": "segregation of a dopant, solute or vacancy to a planar fault", "host": "Re", "host_structure": "hcp", "fault": "I2 stacking fault on (0 0 0 1)", "guest": "Pd on a site of Re", "series": ["Guests on sites of Re at the I2 stacking fault on (0 0 0 1) in hcp Re"], "definition": "A segregation energy is that of the cell with the guest at a site, less that with it at the reference, 12.3 Å from the fault's middle. A negative one means that the fault binds the guest.", "method": "r²SCAN, with plane waves and PAW, in a fixed periodic cell of 144 sites, in which the faults lie 27 Å apart and the guest 9.6 Å from its images. The learned potential PET-MAD, which knows no charge, relaxed 15 starts, with the guest or its neighbours pushed off each site. r²SCAN relaxed every atom, from each ideal site, keeping each start's symmetry. The plane waves faded out smoothly about a cutoff of 420 eV, with Gaussian smearing of 0.2 eV, and energies are taken to zero width. It was relaxed on 4×4×1 k-points, and its energy is on 7×7×2. The DFT code's search for lower electronic states ran on each final structure, on the coarser mesh, and included magnetic ones. PBEsol and RPBE repeated the main sites as single points on r²SCAN's structures, at 360 and 360 eV. The structures were scaled by 0.997 for PBEsol and 1.009 for RPBE, which brings the pure host to that functional's own volume. There is no spin–orbit coupling, and no vibration or temperature. Neighbours are listed out to 3.34 Å, or to 1.22 times the nearest one's distance if that is more.", "known_errors": "No segregation energy has been checked directly. The changes that they imply in an intrinsic fault's energy missed their check against four measured alloys of Cu and Ag, with 5 to 10% of solute: all fell, as measured, but the median error was 75% (8 mJ/m²), and the three of Cu fell too far. Wider or longer cells, or denser k-meshes, moved the energies of ten substitutional solutes in nonmagnetic elemental metals by 0.005 eV (5%) on average, and at most by 0.02. Larger cells weren't tried in compounds. A search with three times the starts and no symmetry changed one of 13 cases drawn at random, none of them an interstitial, by over 0.01 eV. That was Ni in TiN, by 0.06, which can leave its site in several directions. A metal's expansion is an estimate, corrected by the finer mesh's stress and a guessed stiffness, and can differ by 0.05 Å from its relaxed structure's.", "segregation_energy_on_the_site_nearest_the_fault's_middle_eV": {"r2SCAN": 0.197, "PBEsol": 0.189, "RPBE": 0.171}, "agreement": "The methods agree on the sign. They span 0.026, or 14% of their mean size.", "lowest_site_near_the_fault": {"height_ang": -5.58, "segregation_energy_eV": {"r2SCAN": 0.002, "PBEsol": 0.008, "RPBE": 0.004}}, "sites": [{"height_ang": -1.11, "segregation_energy_eV": {"r2SCAN": 0.197, "PBEsol": 0.189, "RPBE": 0.171}, "r2SCAN": {"without_the_guest": {"stacking": "cubic", "neighbours_ang": "3 Re at 2.731, 9 Re at 2.759", "bader_charge_e": -0.03}, "neighbours_ang": "3 Re at 2.748, 2 Re at 2.753, 1 Re at 2.758, 6 Re at 2.765", "move_off_the_site_ang": 0.02, "bader_charge_e": -0.49, "segregation_on_the_coarser_mesh_eV": 0.212}}, {"height_ang": -3.36, "segregation_energy_eV": {"r2SCAN": 0.088, "PBEsol": 0.095, "RPBE": 0.077}, "r2SCAN": {"without_the_guest": {"stacking": "hexagonal", "neighbours_ang": "3 Re at 2.728, 9 Re at 2.759", "bader_charge_e": 0.03}, "neighbours_ang": "3 Re at 2.727, 3 Re at 2.753, 6 Re at 2.770", "move_off_the_site_ang": 0.01, "bader_charge_e": -0.5, "segregation_on_the_coarser_mesh_eV": 0.109}}, {"height_ang": -5.58, "segregation_energy_eV": {"r2SCAN": 0.002, "PBEsol": 0.008, "RPBE": 0.004}, "r2SCAN": {"without_the_guest": {"stacking": "hexagonal", "neighbours_ang": "3 Re at 2.728, 3 Re at 2.749, 6 Re at 2.759", "bader_charge_e": 0.0}, "neighbours_ang": "3 Re at 2.732, 3 Re at 2.744, 6 Re at 2.765", "move_off_the_site_ang": 0.0, "bader_charge_e": -0.52, "segregation_on_the_coarser_mesh_eV": 0.021}}, {"height_ang": -10.04, "segregation_energy_eV": {"r2SCAN": 0.007}, "r2SCAN": {"without_the_guest": {"stacking": "hexagonal", "neighbours_ang": "3 Re at 2.735, 3 Re at 2.747, 6 Re at 2.759", "bader_charge_e": 0.0}, "neighbours_ang": "2 Re at 2.734, 4 Re at 2.739, 6 Re at 2.764", "move_off_the_site_ang": 0.01, "bader_charge_e": -0.52, "segregation_on_the_coarser_mesh_eV": 0.017}}, {"height_ang": -12.28, "role": "the reference", "stands_at_eV": 0.0, "r2SCAN": {"without_the_guest": {"stacking": "hexagonal", "neighbours_ang": "3 Re at 2.735, 3 Re at 2.747, 6 Re at 2.759", "bader_charge_e": 0.0}, "neighbours_ang": "2 Re at 2.733, 4 Re at 2.739, 6 Re at 2.764", "move_off_the_site_ang": 0.01, "bader_charge_e": -0.52}}], "change_in_the_fault's_energy_for_each_percent_of_those_sites_mJ_per_m2": {"about": "It's an estimate for dilute guests spread at random, with no segregation. One part sums the energies on the 6 atomic planes of Re nearest the fault, and is uncertain by about 1.0, from the reference alone. The other is from the clean fault's energies in the DFT code under biaxial strains of ±2%, as each per cent changes the lattice by −0.013%, taken as alike along all axes.", "r2SCAN": 14.0, "its_parts": {"from_the_sites": 14.0, "from_the_lattice": 0.0}}, "relaxation_volume_at_the_reference_from_the_cell's_pressure_r2SCAN_ang3": -0.6, "clean_fault_r2SCAN": {"energy_mJ_per_m2": 201, "expansion_along_the_normal_ang": 0.01, "volume_for_each_site_ang3": 14.71}, "perfect_crystal_r2SCAN": {"space_group": "P6_3/mmc (194)", "unstrained_cell_to_which_the_indices_refer": {"a_ang": 2.759, "b_ang": 2.759, "c_ang": 4.461, "alpha": 90.0, "beta": 90.0, "gamma": 120.0}, "bulk_modulus_at_fixed_shape_and_sites_GPa": 387}, "structures_r2SCAN": {"about": "The atoms are those nearest the guest, in Å from it, with z along the fault's normal.", "cell_ang": [[8.276, -4.778, 0.0], [0.0, 9.557, 0.0], [-1.379, -0.796, 26.776]], "at_a_height_of_-1.11_ang": ["Pd 0.000 0.000 0.000", "Re -1.377 -0.795 -2.240", "Re 0.003 1.592 -2.241", "Re 1.380 -0.794 -2.241", "Re 0.002 -1.594 2.245", "Re -1.379 0.799 2.245", "Re 1.385 0.800 2.246", "Re 1.383 -2.393 0.001", "Re -1.381 2.394 0.001", "Re 1.382 2.395 -0.001", "Re 2.765 -0.001 -0.001", "Re -1.385 -2.394 -0.001", "Re -2.765 -0.002 -0.001", "Re -2.757 -1.592 2.232", "Re 2.762 -1.591 2.233", "Re 0.003 3.187 2.233", "Re 0.002 -3.197 -2.229", "Re -2.767 1.600 -2.229", "Re 2.773 1.601 -2.231", "Re -0.003 -0.001 -4.497", "Re -1.381 -0.797 4.475", "Re -0.001 1.594 4.484", "Re 1.380 -0.798 4.484", "Re 4.132 2.386 0.037", "Re -1.374 3.988 -2.232", "Re 2.767 -3.184 -2.232", "Re 4.143 -0.800 -2.232", "Re -1.380 -3.984 2.237", "Re 0.000 -4.773 0.036", "Re 1.383 -3.983 2.237"], "at_the_reference": ["Pd 0.000 0.000 0.000", "Re 1.373 0.793 -2.225", "Re 1.376 0.794 2.225", "Re -0.006 -1.596 -2.225", "Re -1.385 0.793 -2.225", "Re -0.005 -1.597 2.225", "Re -1.386 0.794 2.225", "Re 1.354 -2.408 -0.008", "Re -1.409 2.376 -0.008", "Re -1.352 -2.411 -0.007", "Re -2.764 0.035 -0.007", "Re 1.413 2.377 -0.008", "Re 2.765 0.035 -0.008", "Re 2.762 -1.600 2.228", "Re -0.005 3.192 2.228", "Re 2.762 -1.601 -2.230", "Re -0.005 3.193 -2.230", "Re -2.773 -1.601 2.229", "Re -2.775 -1.602 -2.231", "Re -0.001 -0.001 4.492", "Re 0.000 0.000 -4.520", "Re -4.120 -2.378 0.000", "Re 0.001 4.759 -0.001", "Re 4.122 -2.379 -0.001", "Re 2.752 3.181 -2.230", "Re 4.131 0.793 -2.230", "Re 1.375 -3.983 2.229", "Re 1.373 -3.983 -2.231", "Re -2.761 3.182 2.229", "Re -2.763 3.180 -2.231"]}, "run_times": ["r²SCAN relaxation of the perfect crystal, in the DFT code (2 atoms): 23 s on 8 vCPUs (AMD EPYC).", "r²SCAN relaxation of a fault, with single points of it and of the perfect crystal, in the DFT code (12 atoms): 305 s on 16 vCPUs (AMD EPYC).", "a search of a guest's sites and forms on the learned potential PET-MAD (144 atoms): 65 s on 16 vCPUs (AMD EPYC).", "r²SCAN runs of the wide cell without a guest, in the DFT code, 2 runs (144 atoms): 299 to 672 s each on 16 vCPUs (AMD EPYC).", "r²SCAN relaxation and single point of a guest at one site, in the DFT code, 5 runs (144 atoms): 2,539 to 5,714 s each on 16 vCPUs (AMD EPYC, Intel Xeon).", "PBEsol search for the perfect crystal's volume, in the DFT code (2 atoms): 11 s on 8 vCPUs (AMD EPYC).", "PBEsol single points on r²SCAN's structures, in the DFT code, 4 runs (144 atoms): 1,327 to 1,595 s each on 16 vCPUs (AMD EPYC 9755, Intel Xeon 6975P-C).", "RPBE search for the perfect crystal's volume, in the DFT code (2 atoms): 14 s on 8 vCPUs (AMD EPYC).", "RPBE single points on r²SCAN's structures, in the DFT code, 4 runs (144 atoms): 915 to 2,215 s each on 16 vCPUs (AMD EPYC 9755, Intel Xeon, Intel Xeon 6975P-C)."]}